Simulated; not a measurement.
{"material": "amorphous Ge₂₆Se₃₈Te₃₆", "family": "selector and phase-change alloys", "design": {"base": "Ge", "second": "Te", "second_percent": 36, "third": "Se", "third_percent": 38, "fourth": null, "fourth_percent": 0}, "nominal_atomic_percent": {"Ge": 26.0, "Se": 38.0, "Te": 36.0}, "method": "One cell of this glass, which learned potentials quenched from the melt and DFT then relaxed. One cell's values scatter about the glass's. The melts were cooled under a load, which was chosen to bring six trial glasses near their measured densities. So fast a quench leaves more disorder than a real glass has, and the composition may really crystallise or unmix. VASP then calculated the cells in r²SCAN+rVV10 at one k-point, without spin. A learned potential proposes how the ions follow a strain or a field, and directions in which it slides are pinned. That can leave one cell's modulus a fifth too high. The moduli are Voigt's averages, an upper bound. Neighbours are counted within 0.4 Å of the sum of their covalent radii but not across four-membered rings, and their means are over the atoms. The mean bond length averages each kind of bond's median. The formation energy is from the elements' crystals and molecules, with no correction. The electrons' responses are plain r²SCAN's. The spectrum is of independent electrons on a finer mesh, with the empty bands raised by HSE06's shift. Tauc's line is fitted where α is 100,000 to 400,000 per cm. The index is at 1550 nm, from that spectrum alone. The index leaves out the defects' absorption, below the Tauc gap or under 0.25 eV in r²SCAN. A nearly gapless cell's index can be a fifth from the others'.", "check_against_measurements": {"summary": "Against measurements on chalcogenide films and glasses, this method's mean error, and its root-mean-square error in a change, were: density 3% low and 4% (32 cases, and 1 with no value); Young's modulus 14% low and 20% (32 cases); index 7% high and 11% (18 cases); dielectric constant κ 4% high and 24% (8 cases, and 2 with no value); Tauc gap 22% low and 29% (27 cases). Over amorphous materials of all sorts, they were 1% high and 2% for 50 bond lengths, and 1% high and 13% for 53 coordination numbers. Between like materials the Tauc gap did no better than predicting no change. There were too few cases to judge dielectric constant κ. No formation energy or thermal conductivity was compared.", "properties": {"density": {"bar": "met", "least_change_taken_as_resolved": "10%"}, "Young's modulus": {"bar": "missed, with an error in a change of 20%, against a bar of 13% and 44% for predicting no change", "least_change_taken_as_resolved": "22%"}, "refractive index": {"bar": "missed, with an error in a change of 11%, against a bar of 3.5% and 22% for predicting no change", "least_change_taken_as_resolved": "13%"}, "mean bond length": {"bar": "missed, with an error in a change of 2.7% among films, against a bar of 2% and 22% for predicting no change", "least_change_taken_as_resolved": "4%"}, "mean coordination number": {"bar": "missed, with an error in a change of 13% (15% among films), against a bar of 10% and 69% for predicting no change", "least_change_taken_as_resolved": "17%"}}, "failed": {"Tauc gap, between like materials": "an error in a change of 29%, against a bar of 9% and 24% for predicting no change"}}, "atoms_in_the_cell": {"Ge": 26, "Se": 38, "Te": 36}, "density_g_per_cm3": 4.749, "youngs_modulus_gpa": 17.133, "mean_coordination": 2.52, "mean_bond_length_angstrom": 2.51, "formation_energy_ev_per_atom": -0.077, "bulk_modulus_gpa": 13.066, "shear_modulus_gpa": 6.685, "failures": [], "structure_from_the_learned_potential": {"cubic_cell_side_angstrom": 14.882, "positions_angstrom": {"Ge": [[1.449, 11.866, 3.668], [5.871, 14.367, 11.564], [8.245, 11.257, 1.107], [8.197, 5.229, 14.398], [7.899, 3.258, 8.981], [11.783, 4.412, 13.768], [2.639, 6.426, 0.279], [7.31, 3.921, 5.375], [10.971, 2.013, 3.529], [13.635, 7.875, 10.267], [14.624, 0.245, 12.071], [3.444, 0.695, 13.794], [11.507, 8.519, 7.421], [3.997, 9.0, 12.991], [4.614, 2.667, 10.375], [5.785, 8.808, 0.937], [0.452, 3.419, 13.896], [8.061, 13.782, 13.498], [8.169, 6.807, 7.352], [10.65, 14.138, 1.224], [3.55, 14.806, 2.944], [6.261, 5.078, 1.969], [11.262, 12.178, 7.616], [13.032, 2.494, 10.703], [1.771, 8.468, 10.058], [7.346, 8.659, 13.801]], "Se": [[3.902, 13.551, 12.674], [14.79, 9.641, 9.189], [12.02, 8.326, 11.974], [9.585, 3.483, 13.662], [3.598, 2.741, 12.562], [13.07, 2.807, 0.082], [3.89, 10.044, 0.237], [13.23, 9.374, 6.038], [6.598, 6.174, 5.68], [12.939, 13.371, 8.654], [6.529, 2.51, 7.147], [0.458, 1.908, 10.534], [3.112, 12.64, 2.126], [12.683, 4.701, 11.587], [3.914, 6.612, 13.13], [9.765, 7.88, 5.952], [6.964, 9.949, 2.65], [6.714, 12.836, 0.294], [9.852, 12.285, 2.51], [10.398, 13.596, 13.813], [0.257, 12.877, 11.584], [2.471, 10.121, 11.623], [5.961, 3.262, 3.501], [12.294, 0.747, 12.11], [9.292, 9.867, 14.38], [6.512, 4.091, 10.726], [10.735, 10.192, 8.93], [0.633, 6.63, 11.061], [6.075, 9.734, 12.124], [7.622, 12.78, 11.39], [7.074, 1.021, 12.965], [8.25, 6.795, 12.655], [8.296, 6.364, 1.672], [9.389, 4.99, 8.321], [0.813, 7.878, 14.779], [12.379, 6.669, 8.615], [6.09, 4.169, 14.682], [9.656, 1.387, 1.646]], "Te": [[13.271, 3.548, 2.911], [7.111, 7.959, 9.407], [7.347, 14.233, 3.867], [2.652, 2.748, 6.758], [2.862, 4.118, 9.111], [1.967, 4.113, 1.193], [7.449, 10.538, 8.531], [1.323, 1.084, 3.7], [13.116, 14.316, 2.117], [11.851, 11.332, 5.188], [7.88, 12.133, 5.551], [0.876, 0.712, 14.471], [4.853, 11.497, 8.266], [9.942, 3.603, 5.361], [0.072, 8.224, 2.335], [4.72, 11.043, 5.545], [13.211, 10.078, 13.369], [4.4, 6.997, 2.341], [3.384, 7.859, 8.128], [11.893, 6.652, 0.172], [14.451, 2.297, 6.988], [11.74, 2.378, 8.463], [14.329, 10.893, 2.207], [12.814, 12.002, 11.139], [9.089, 13.662, 7.533], [0.86, 13.786, 5.34], [2.195, 9.951, 5.272], [1.174, 6.613, 6.875], [11.94, 14.718, 4.588], [5.101, 0.352, 9.268], [11.061, 5.347, 2.445], [4.868, 1.116, 1.061], [5.041, 0.232, 5.069], [13.504, 4.443, 5.659], [2.601, 5.079, 5.169], [9.491, 1.449, 9.964]]}}, "structure_relaxed_by_dft": {"cubic_cell_side_angstrom": 14.911, "positions_angstrom": {"Ge": [[1.286, 11.753, 3.625], [5.957, 14.242, 11.693], [8.317, 11.212, 1.176], [8.246, 5.148, 14.364], [8.005, 3.173, 9.078], [11.793, 4.228, 13.616], [2.505, 6.706, 0.463], [7.441, 3.964, 5.492], [11.098, 2.249, 3.721], [13.892, 7.864, 10.056], [14.797, 0.315, 11.794], [3.409, 0.527, 13.838], [11.358, 8.849, 7.717], [3.987, 8.803, 13.049], [4.801, 2.501, 10.557], [5.79, 8.707, 1.023], [0.414, 3.419, 13.917], [8.143, 13.832, 13.711], [8.128, 6.854, 7.604], [10.682, 14.261, 1.463], [3.315, 14.783, 3.018], [6.431, 5.049, 2.027], [10.779, 12.367, 7.832], [13.033, 2.467, 10.406], [2.047, 8.132, 9.851], [7.321, 8.57, 13.89]], "Se": [[3.965, 13.391, 12.775], [0.302, 9.412, 8.831], [12.378, 8.439, 11.84], [9.584, 3.329, 13.714], [3.515, 2.545, 12.57], [13.057, 2.657, 14.866], [3.856, 9.891, 0.286], [13.02, 9.926, 6.426], [6.644, 6.191, 5.842], [12.634, 13.575, 8.647], [6.678, 2.47, 7.192], [0.501, 2.152, 10.416], [2.779, 12.704, 2.019], [12.461, 4.595, 11.362], [3.853, 6.471, 13.273], [9.638, 8.116, 6.247], [7.035, 9.882, 2.695], [6.847, 12.926, 0.547], [10.187, 12.075, 2.345], [10.477, 14.021, 14.013], [0.546, 13.076, 11.016], [2.508, 9.811, 11.503], [6.286, 3.214, 3.527], [12.443, 0.649, 11.817], [9.259, 9.837, 14.407], [6.697, 3.884, 10.955], [10.493, 10.462, 9.316], [0.684, 6.35, 10.712], [6.036, 9.723, 12.281], [7.782, 12.698, 11.649], [6.973, 0.927, 13.159], [8.214, 6.746, 12.646], [8.398, 6.385, 1.543], [9.384, 5.074, 8.629], [0.52, 8.645, 14.543], [12.267, 6.859, 8.632], [6.157, 4.096, 14.794], [9.624, 1.449, 1.994]], "Te": [[13.329, 3.697, 2.89], [7.0, 8.137, 9.57], [7.361, 14.704, 4.039], [2.637, 2.131, 7.29], [3.459, 4.068, 9.068], [1.652, 4.272, 1.264], [7.066, 10.753, 8.632], [1.131, 0.876, 4.131], [13.116, 14.544, 2.416], [11.174, 11.417, 5.416], [7.933, 12.367, 5.4], [0.814, 0.611, 14.33], [4.531, 11.525, 7.944], [10.059, 4.115, 5.265], [14.552, 8.399, 2.048], [4.75, 10.963, 5.233], [13.584, 10.061, 13.367], [4.582, 6.858, 2.506], [3.802, 7.559, 8.019], [12.06, 6.53, 14.755], [14.371, 3.339, 6.965], [11.901, 2.348, 8.073], [13.944, 11.036, 2.466], [13.191, 11.998, 10.652], [8.697, 13.943, 7.7], [0.914, 13.454, 5.58], [2.368, 9.652, 4.719], [1.781, 6.35, 6.444], [12.021, 0.132, 4.914], [5.16, 0.208, 9.388], [11.177, 5.435, 2.2], [4.638, 1.082, 1.16], [4.879, 0.205, 5.097], [13.342, 5.255, 5.3], [3.051, 4.167, 5.405], [9.516, 1.258, 9.906]]}}, "run_times": ["melt and quench on a learned NEP in LAMMPS, and an anneal on PET-MAD-S 1.6, 6 runs (100 atoms): 709 to 815 s each on 4 vCPUs (Intel Xeon).", "r²SCAN+rVV10 relaxation in VASP, 6 runs (100 atoms): 393 to 2,491 s each on 16 vCPUs (AMD EPYC, Intel Xeon).", "r²SCAN response to a field in VASP, 3 runs (100 atoms): 2,016 to 7,614 s each on 16 vCPUs (AMD EPYC, Intel Xeon).", "r²SCAN+rVV10 force constants in VASP, 3 runs (100 atoms): 587 to 765 s each on 16 vCPUs (Intel Xeon).", "r²SCAN+rVV10 elastic constants in VASP, 6 runs (100 atoms): 893 to 1,590 s each on 16 vCPUs (AMD EPYC).", "HSE06 levels in VASP, 4 runs (100 atoms): 153 to 270 s each on 16 vCPUs (AMD EPYC, Intel Xeon).", "r²SCAN optical spectrum in VASP, 4 runs (100 atoms): 641 to 895 s each on 16 vCPUs (AMD EPYC, Intel Xeon).", "r²SCAN response to a field in VASP, with no result: 5,941 s on 16 vCPUs (AMD EPYC)."]}